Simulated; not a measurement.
{"material": "amorphous Si₆₉Zr₁₈Al₁₃ oxynitride with 58% N", "family": "silicate glasses and oxynitrides", "design": {"base": "Si", "second": "Zr", "second_percent": 18, "third": "Al", "third_percent": 13, "fourth": null, "fourth_percent": 0, "nitrogen": 58}, "nominal_atomic_percent": {"Al": 5.2, "N": 34.8, "O": 25.2, "Si": 27.6, "Zr": 7.2}, "method": "One cell of this glass, which learned potentials quenched from the melt and DFT then relaxed. One cell's values scatter about the glass's. Springs kept the hot anions from pairing. So fast a quench leaves more disorder than a real glass has, and the composition may really crystallise or unmix. VASP then calculated the cells in r²SCAN+rVV10 at one k-point, without spin. A cell counts as relaxed if no force is over 0.15 eV/Å. A learned potential proposes how the ions follow a strain or a field, and directions in which it slides are pinned. That can leave one cell's modulus a fifth too high. The moduli are Voigt's averages, an upper bound. Neighbours are counted within 1.32 times the cation's usual distance to its three nearest anions, and their means are over the cations. The mean bond length averages each kind of bond's median. The formation energy is from the elements' crystals and molecules, whose runs had their own cutoff and k-meshes, with no correction. The electrons' responses are plain r²SCAN's. The spectrum is of independent electrons on a finer mesh, with the empty bands raised by HSE06's shift. Tauc's line is fitted where α is 30,000 to 200,000 per cm, and no gap is given where it ends well below the cells' lowest transitions. The index is at 633 nm, from ε∞ in a finite field, with that spectrum's dispersion.", "check_against_measurements": {"summary": "Against measurements on dense films and bulk glasses of oxides and oxynitrides, this method's mean error, and its root-mean-square error in a change, were: density 1% low and 5% (45 cases); Young's modulus 18% low and 21% (29 cases); index 1% high and 3% (34 cases); dielectric constant κ 3% low and 37% (76 cases); Tauc gap 13% low and 23% (31 cases, and 1 with no value). Over amorphous materials of all sorts, they were 1% high and 2% for 50 bond lengths, and 1% high and 13% for 53 coordination numbers. No formation energy or thermal conductivity was compared.", "properties": {"density": {"bar": "met", "least_change_taken_as_resolved": "12%"}, "Young's modulus": {"bar": "missed, with an error in a change of 21% (23% among films), against a bar of 11% and 64% for predicting no change", "least_change_taken_as_resolved": "26%"}, "refractive index": {"bar": "missed, with an error in a change of 4.1% among films, against a bar of 3.5% and 19% for predicting no change", "least_change_taken_as_resolved": "7%"}, "dielectric constant κ": {"bar": "missed, with an error in a change of 37% (45% among films), against a bar of 15% and 90% for predicting no change", "least_change_taken_as_resolved": "57%"}, "Tauc gap": {"bar": "missed, with an error in a change of 23%, against a bar of 9% and 39% for predicting no change", "least_change_taken_as_resolved": "26%"}, "mean bond length": {"bar": "missed, with an error in a change of 2.7% among films, against a bar of 2% and 22% for predicting no change", "least_change_taken_as_resolved": "4%"}, "mean coordination number": {"bar": "missed, with an error in a change of 13% (15% among films), against a bar of 10% and 69% for predicting no change", "least_change_taken_as_resolved": "17%"}}}, "atoms_in_the_cell": {"Al": 5, "N": 33, "O": 24, "Si": 26, "Zr": 7}, "density_g_per_cm3": 3.518, "youngs_modulus_gpa": 173.71, "mean_coordination": 4.526, "mean_bond_length_angstrom": 1.872, "formation_energy_ev_per_atom": -1.94, "static_dielectric_constant": 11.432, "refractive_index": 2.02, "tauc_gap_ev": 3.646, "bulk_modulus_gpa": 132.093, "shear_modulus_gpa": 67.812, "electronic_dielectric_constant": 3.939, "hse06_gap_between_levels_at_gamma_ev": 3.272, "failures": [], "structure_from_the_learned_potential": {"cubic_cell_side_angstrom": 10.373, "positions_angstrom": {"Al": [[0.349, 3.609, 7.627], [2.763, 6.932, 8.004], [3.513, 1.268, 5.253], [4.68, 5.947, 5.865], [2.406, 1.557, 1.019]], "N": [[9.998, 7.316, 6.35], [1.594, 5.614, 8.739], [7.179, 6.785, 3.035], [1.41, 0.24, 7.957], [9.694, 0.545, 9.999], [8.398, 8.245, 0.647], [3.542, 4.473, 10.003], [1.993, 1.345, 2.857], [8.81, 5.643, 4.462], [2.099, 3.008, 8.151], [4.899, 7.814, 5.869], [4.167, 1.909, 0.681], [7.824, 8.111, 5.466], [0.905, 2.703, 0.964], [0.547, 8.406, 10.123], [6.791, 2.239, 6.101], [4.037, 5.436, 7.558], [3.704, 7.66, 9.497], [2.246, 6.162, 1.676], [8.343, 2.829, 0.782], [4.023, 9.927, 2.033], [4.191, 1.292, 7.057], [2.369, 7.376, 6.251], [4.607, 2.348, 4.275], [9.824, 2.02, 7.094], [5.529, 7.948, 1.219], [10.089, 10.06, 5.531], [6.354, 3.988, 3.627], [9.517, 1.081, 2.42], [0.436, 4.81, 6.114], [3.571, 7.703, 3.46], [3.125, 9.923, 4.726], [3.757, 5.176, 4.328]], "O": [[9.988, 3.56, 9.365], [8.82, 3.194, 4.961], [6.755, 0.641, 1.138], [6.374, 8.149, 9.044], [5.058, 10.101, 9.939], [1.257, 6.346, 4.138], [4.35, 4.147, 1.983], [7.037, 5.904, 0.464], [9.911, 5.877, 0.608], [1.864, 1.591, 5.98], [8.459, 4.053, 7.443], [5.961, 9.134, 3.767], [9.459, 8.291, 3.22], [8.733, 9.203, 7.817], [0.386, 3.588, 3.45], [6.217, 10.088, 6.26], [8.983, 6.463, 8.809], [6.482, 5.665, 5.584], [5.978, 3.834, 10.076], [7.151, 1.564, 3.391], [1.472, 9.142, 2.444], [1.989, 0.077, 0.149], [6.766, 1.035, 8.43], [6.766, 5.51, 8.229]], "Si": [[9.814, 2.261, 0.08], [5.063, 0.547, 0.98], [9.966, 4.325, 4.686], [9.571, 7.246, 10.123], [7.902, 1.65, 1.965], [4.867, 8.561, 2.712], [3.403, 8.306, 5.2], [2.599, 10.173, 3.137], [6.329, 2.465, 4.45], [0.511, 2.167, 2.633], [5.097, 8.5, 9.952], [0.425, 0.757, 6.526], [7.117, 7.239, 1.378], [4.593, 3.505, 0.515], [7.113, 5.374, 4.06], [0.965, 6.484, 5.78], [5.886, 1.1, 7.056], [8.503, 7.341, 4.031], [0.781, 10.104, 9.46], [8.417, 2.691, 6.465], [2.891, 4.461, 8.419], [2.719, 6.198, 3.359], [2.597, 1.501, 7.578], [6.207, 8.761, 5.367], [9.283, 8.85, 6.266], [4.599, 3.923, 3.565]], "Zr": [[8.326, 6.081, 6.817], [2.4, 8.032, 0.888], [5.236, 5.793, 9.334], [8.025, 4.506, 9.711], [1.32, 4.861, 0.31], [7.701, 9.885, 9.278], [9.91, 9.518, 1.751]]}}, "structure_relaxed_by_dft": {"cubic_cell_side_angstrom": 10.351, "positions_angstrom": {"Al": [[0.333, 3.602, 7.617], [2.75, 6.925, 7.991], [3.506, 1.266, 5.26], [4.686, 5.921, 5.848], [2.412, 1.554, 1.018]], "N": [[9.97, 7.308, 6.337], [1.575, 5.607, 8.712], [7.151, 6.773, 3.019], [1.406, 0.225, 7.943], [9.672, 0.536, 9.99], [8.382, 8.231, 0.647], [3.53, 4.467, 9.973], [2.002, 1.355, 2.857], [8.79, 5.628, 4.423], [2.084, 3.008, 8.14], [4.896, 7.786, 5.86], [4.169, 1.907, 0.663], [7.805, 8.094, 5.453], [0.905, 2.688, 0.955], [0.546, 8.382, 10.098], [6.775, 2.23, 6.091], [4.02, 5.436, 7.534], [3.683, 7.642, 9.48], [2.234, 6.154, 1.671], [8.333, 2.827, 0.788], [4.015, 9.915, 2.025], [4.18, 1.298, 7.063], [2.354, 7.377, 6.246], [4.592, 2.335, 4.272], [9.804, 2.001, 7.082], [5.525, 7.962, 1.214], [10.075, 10.037, 5.493], [6.343, 3.956, 3.59], [9.504, 1.087, 2.427], [0.414, 4.806, 6.11], [3.562, 7.689, 3.457], [3.13, 9.904, 4.725], [3.759, 5.166, 4.318]], "O": [[9.97, 3.555, 9.346], [8.799, 3.196, 4.954], [6.755, 0.631, 1.134], [6.351, 8.1, 9.024], [5.057, 10.084, 9.901], [1.251, 6.319, 4.139], [4.319, 4.134, 1.976], [7.013, 5.904, 0.453], [9.876, 5.85, 0.601], [1.861, 1.586, 5.974], [8.44, 4.023, 7.447], [5.945, 9.128, 3.769], [9.446, 8.267, 3.22], [8.714, 9.201, 7.795], [0.386, 3.594, 3.434], [6.196, 10.066, 6.272], [8.956, 6.457, 8.784], [6.475, 5.622, 5.555], [5.973, 3.843, 10.047], [7.144, 1.533, 3.396], [1.476, 9.13, 2.447], [1.983, 0.074, 0.157], [6.76, 1.053, 8.435], [6.763, 5.512, 8.177]], "Si": [[9.793, 2.25, 0.072], [5.061, 0.545, 0.971], [9.941, 4.331, 4.668], [9.546, 7.23, 10.101], [7.892, 1.648, 1.969], [4.856, 8.549, 2.71], [3.398, 8.288, 5.198], [2.603, 10.16, 3.14], [6.315, 2.445, 4.439], [0.52, 2.167, 2.629], [5.073, 8.483, 9.923], [0.426, 0.744, 6.507], [7.097, 7.236, 1.369], [4.58, 3.506, 0.501], [7.096, 5.346, 4.022], [0.959, 6.482, 5.779], [5.874, 1.105, 7.063], [8.473, 7.322, 4.021], [0.773, 10.071, 9.446], [8.402, 2.67, 6.453], [2.878, 4.461, 8.395], [2.709, 6.183, 3.351], [2.583, 1.496, 7.579], [6.195, 8.744, 5.367], [9.258, 8.837, 6.242], [4.586, 3.905, 3.554]], "Zr": [[8.324, 6.035, 6.795], [2.392, 8.013, 0.889], [5.244, 5.791, 9.284], [8.015, 4.501, 9.693], [1.319, 4.837, 0.301], [7.682, 9.862, 9.269], [9.895, 9.502, 1.78]]}}, "run_times": ["melt and quench on the learned potential PET-MAD-S 1.6 (with VASP's single points, to correct its pressure), 6 runs (95 to 100 atoms): 6,483 to 7,490 s each on 4 vCPUs (AMD EPYC).", "r²SCAN+rVV10 relaxation in VASP, 6 runs (95 to 100 atoms): 289 to 513 s each on 16 vCPUs (AMD EPYC, Intel Xeon).", "r²SCAN response to a field in VASP, 4 runs (95 to 100 atoms): 971 to 1,748 s each on 16 vCPUs (AMD EPYC, Intel Xeon).", "r²SCAN+rVV10 force constants in VASP, 4 runs (95 to 100 atoms): 353 to 645 s each on 16 vCPUs (AMD EPYC, Intel Xeon).", "r²SCAN+rVV10 elastic constants in VASP, 6 runs (95 to 100 atoms): 498 to 906 s each on 16 vCPUs (AMD EPYC, Intel Xeon).", "HSE06 levels in VASP, 4 runs (95 to 100 atoms): 108 to 212 s each on 16 vCPUs (AMD EPYC, Intel Xeon).", "r²SCAN optical spectrum in VASP, 4 runs (95 to 100 atoms): 356 to 750 s each on 16 vCPUs (Intel Xeon)."]}